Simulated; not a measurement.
{"formula": "Cs2PdI2Br4", "space_group": "I4/mmm", "property": "refractive index and optical absorption", "method": {"name": "r²SCAN+rVV10 by independent particles, moved to HSE06's gap, without excitons, local fields, phonons or spin–orbit coupling", "program": "dft", "known_error": "In our tests on 54 crystals with direct gaps over 1.2 eV, it missed the refractive index measured below the gap by 3% on average, while Abbe numbers were about a quarter too high, and absorption near the edge was often only half the measured."}, "notes": ["If p, d or f levels of I form a band edge, spin–orbit coupling mixes them, which can brighten a weak or forbidden transition, though not one that parity forbids.", "The onsets share the error of HSE06's gap. In our tests on nine compounds of Pd, Pt or Ir without moments, none an oxide, fluoride or chloride, HSE06 missed the measured gap by 0.3 eV on average, either way.", "Coordinates of k are in the reciprocal axes of the conventional cell.", "The remaining notes are on the crystal's structure and ground state.", "With spin–orbit coupling a gap in r²SCAN+rVV10 is usually too narrow, so it needn't be nearer the real one than the gap without."], "caution": "Some of these results are doubtful; see the notes after them.", "structure": {"cell": {"a": 8.414, "c": 8.887}, "sites": [["Cs", "4d", 0, 0.5, 0.25], ["Pd", "2a", 0, 0, 0], ["I", "4e", 0, 0, 0.3382], ["Br", "8h", 0.2066, 0.2066, 0]], "relaxed_in": "r²SCAN+rVV10", "starting_structure": "a calculated one from the Materials Project"}, "values": {"refractive_index_at_long_wavelengths": 2.73, "electronic_permittivity": 7.92, "refractive_index_at_589_nm": 2.3, "refractive_index_at_589_nm_by_polarisation": {"across c": 2.51, "along c": 1.89}, "birefringence_at_long_wavelengths": 1.469, "birefringence_at_589_nm": 0.616, "abbe_number": null, "onset_of_direct_absorption_at_1_per_μm_eV": 1.58, "onset_above_band_gap_eV": 0.37, "onset_of_direct_absorption_at_10_per_μm_eV": 1.64, "direct_absorption_at_589_nm_per_μm": 34, "efficiency_of_an_ideal_solar_cell_0.5_μm_thick_by_direct_absorption_percent": 23.4}, "ground_state": {"method": "r²SCAN+rVV10", "program": "dft", "energy_above_hull_meV_per_atom": 0, "magnetic_order": "none"}, "notes_on_the_results": {"notes": ["Every transition is moved up by 0.57 eV, which makes the least direct gap 1.42 eV, as in HSE06. The band gap in HSE06 is 1.21 eV, and without phonons nothing is absorbed between the two.", "The transition across r²SCAN+rVV10's least direct gap, at the zone-boundary point k = (0.5, 0.5, 0), is weak: its Kane energy 2|p|²/m is 0.06 eV, as a mean over polarisations (0.09 across c and 0.00 along c). The first transition at that point whose mean Kane energy is 1 eV or more lies 0.33 eV higher.", "The polarisations' onsets lie close together: their spread, from where one reaches 1 per μm to where all do, is 0.04 eV.", "Up to 8 eV, the mean ε₂, smoothed, has peaks of 22 at 1.8 eV, 7.2 at 2.9 eV, 3.5 at 5.0 eV and 4.8 at 8.0 eV.", "Light of 589 nm lies above the direct gap, so the index there is the real part of a complex one, which we haven't tested and which can change fast with the wavelength. The mean index doesn't rise from 656 nm to 486, where it is 2.74 and 2.32, so it has no Abbe number.", "The mean indices, the absorption, its onsets and the efficiency are from n and k averaged over the three principal polarisations, whose permittivities are the eigenvalues of the complex tensor. The electronic permittivity is the mean of those eigenvalues in the static limit, and so needn't be the mean index squared. At 589 nm the three polarisations have indices of 1.89, 2.51 and 2.51, and coefficients 4πk/λ of 96, 2.3 and 2.3 per μm. Where the polarisations differ much, a real film or powder can be far from their mean, depending on its grains' size and orientation. Strong transitions at lower photon energies push at least one polarisation's ε₁ near or below zero there. Local fields and those transitions' lifetimes would move and weaken that resonance, so the values at this wavelength are only rough.", "Sunlight (AM1.5G) offers 39.7 mA/cm² above the band gap of 1.21 eV, of which a film 500 nm thick on a mirror, with no reflection at its front, absorbs 28.2 by direct transitions. With only the radiative loss of a perfect absorber with that gap, a film's efficiency would be 23.4%.", "Spin–orbit coupling, which is left out, narrows the least direct gap by 0.07 eV, and may move the onsets by as much.", "The remaining notes are on the crystal's structure and ground state.", "The crystal's relaxation began in space group C2/m with 9 atoms in the primitive cell, and ended within 0.03 Å of the higher symmetry of space group I4/mmm.", "In our tests on compounds of Rh, Ir, Pd, Pt or Au with oxygen or a halogen, so narrow a gap in r²SCAN+rVV10 was typically 45 to 65% narrower than HSE06's, which may itself be too wide."]}, "run_times": {"this_property": ["HSE06 single point with band energies (9 atoms, 60 k-points, bands at 4 k-points): 39 s on 16 vCPUs (AMD EPYC).", "r²SCAN+rVV10 single point with independent-particle optics, 2 runs (9 atoms, 105 k-points): 34 s (1 k-point for the optics, 21 empty bands) and 90 min (59 empty bands) on 4 vCPUs (AMD EPYC).", "Together these used 6.2 vCPU-hours."]}}